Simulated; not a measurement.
{"formula": "Ti3GaO", "space_group": "Cmcm", "property": "plasma frequency and Fermi velocity", "method": {"name": "r²SCAN", "program": "The DFT code and BoltzTraP2 26.3.1", "known_error": "In our tests on 28 metals, its plasma frequencies missed the measured ones by 13% in the median and were mostly too high, most of all in the magnets Fe and FeSn, at 1.7 and 2.6 times the measured."}, "notes": ["BoltzTraP2 interpolated the bands from 264 irreducible k-points. The sums over the Fermi surface are at 300 K, without spin–orbit coupling. The plasma frequency is Drude's, unscreened. All electrons are taken to have one mean free path λ, which isn't calculated. Correlations that make electrons heavier are left out."], "structure": {"cell": {"a": 3.108, "b": 10.509, "c": 8.219}, "sites": [["Ti", "4c", 0, 0.0429, 0.25], ["Ti", "8f", 0, 0.3696, 0.0422], ["Ga", "4c", 0, 0.7457, 0.25], ["O", "4a", 0, 0, 0]], "relaxed_in": "r²SCAN", "starting_structure": "a calculated one, made by putting other elements into a structure from the Materials Project or the Crystallography Open Database and relaxing it with the learned potential PET-OMat"}, "values": {"plasma_frequency_eV": 3.21, "rms_fermi_velocity_1e5_m_per_s": 2.82, "resistivity_times_mean_free_path_1e-16_ohm_m2": 14.4, "lowest_plasma_frequency_eV": 1.93, "highest_plasma_frequency_eV": 4.59, "resistivity_times_mean_free_path_along_best_axis_1e-16_ohm_m2": 7.33, "resistivity_times_mean_free_path_along_worst_axis_1e-16_ohm_m2": 33.6}, "ground_state": {"method": "r²SCAN", "program": "dft", "energy_above_hull_meV_per_atom": 0, "magnetic_order": "none"}, "notes_on_the_results": {"notes": ["The plasma frequency is 4.59 eV along a, 2.48 along c and 1.93 along b, with a root mean square of 3.21.", "The resistivity times λ is 7.33 × 10⁻¹⁶ Ω m² along a, 23.9 along c and 33.6 along b, with a harmonic mean of 14.4."]}, "run_times": {"this_property": ["r²SCAN single point with band energies, 3 runs (10 atoms, 432 k-points): from 10 s (bands at 120 k-points) to 10 s (bands at 320 k-points) on 16 vCPUs (AMD EPYC), summing to 30 s.", "BoltzTraP2, band interpolation and Boltzmann transport, 2 runs (10 atoms, 8 bands): 4 s (120 irreducible k-points) and 4 s (264 irreducible k-points) on 4 vCPUs (AMD EPYC).", "Together these used 8.5 vCPU-minutes."]}}